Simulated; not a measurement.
{"formula": "MnPt", "space_group": "P4/mmm", "property": "dilute substitutional solute", "of": {"solute": "Sc"}, "method": {"name": "r²SCAN supercell, relaxed in a fixed cell and corrected for its strain", "program": "dft", "known_error": "In pure non-magnetic metals, plain r²SCAN missed 22 measured heats of solution by 0.13 eV on average and up to 0.5, 32 changes of volume by 0.6 Å³ and up to 3.8, with transition metals' the worst, and 18 bindings with a vacancy by 0.07 eV and up to 0.2, and all three heats at saturation were 0.3 to 0.7 eV too high; no compound was checked; no magnet was checked in this functional."}, "notes": ["One atom of Sc took the place of one of Mn or Pt in an antiferromagnetic supercell of 48 atoms that repeats every 9.3 Å, and the atoms were relaxed in the fixed cell. Each of two unlike sites was calculated.", "No site between the atoms was calculated. Each relaxation kept its starting symmetry, so a lower form with less would have been missed. Zero-point motion and the entropy of vibrations are left out.", "The values leave out spin–orbit coupling.", "The remaining notes are on the crystal's structure and ground state.", "r²SCAN can give a metal moments that are too large, or that the real one lacks, and can choose the wrong order.", "r²SCAN's large moments on Mn made several metals' volumes over 5% too large in our tests."], "values": {"replaces": "Mn", "heat_of_solution_from_its_element_eV": -1.98, "chemical_potential_of_the_replaced_atom_for_that_heat_from_its_element_eV": -1.23, "heat_of_solution_at_saturation_eV": 0.41, "change_of_volume_Å3_per_solute_atom": 5.9, "solute_moment_μB": 0.1}, "structure": {"cell": {"a": 2.834, "c": 3.659}, "sites": [["Mn", "1a", 0, 0, 0], ["Pt", "1d", 0.5, 0.5, 0.5]], "relaxed_in": "r²SCAN", "starting_structure": "a measured one from the Crystallography Open Database"}, "ground_state": {"method": "r²SCAN", "program": "dft", "energy_above_hull_meV_per_atom": 0, "magnetic_order": "antiferromagnetic"}, "notes_on_the_results": {"notes": ["Its heat of solution on Mn is −1.98 eV, counted from hcp Sc (space group P6_3/mmc, ferromagnetic in r²SCAN, unlike the real metal; the moments lower it by about 40 meV per atom), so dissolving it gives off heat. That is for the growth of the host that favours the solute most, with a chemical potential, counted from the element at 0 K, of −1.23 eV for Mn, in equilibrium with solid Mn₃Pt₅ (structure by analogy). It would be 0.36 eV on Pt, in the growth that favours each. At saturation the heat on Mn is 0.41 eV, with chemical potentials, counted from the elements at 0 K, of −1.69 eV for Sc and −0.54 eV for Mn, in equilibrium with solid ScMnPt₂ from OQMD. The higher that is, the less dissolves.", "Relaxing moves the nearest atoms: 8 Pt by 0.02 Å outwards on average; 4 Mn by 0.06 Å outwards on average. By the cell's stress and the host's bulk modulus, each atom of Sc would swell the crystal by 5.9 Å³, or 40% of a mean atom's volume. For the fixed cell's strain, 0.02 eV has been taken off its energy there. The Sc has a moment of 0.11 μB. A real solute's may fluctuate or be screened, which this calculation can't show, and its size and heat depend on it."]}, "run_times": {"this_property": ["Choice of a supercell: 3 s on 16 vCPUs (Intel Xeon).", "r²SCAN single point, 3 runs (4 atoms, 2,592 k-points, spin-polarised): 36 to 39 s each on 4 vCPUs (AMD EPYC), summing to 1.9 min.", "r²SCAN single point, 6 runs (48 atoms, spin-polarised): from 50 s (3×3×3 k-mesh) to 6.3 min (216 k-points) on 16 vCPUs, summing to 16 min.", "r²SCAN relaxation in a fixed cell, 4 runs (48 atoms, 3×3×3 k-mesh, spin-polarised): from 54 s (3 steps) to 87 s (4 steps) on 16 vCPUs (AMD EPYC), summing to 4.9 min.", "Together these used 5.8 vCPU-hours.", "Its runs, timed or not, include those on the perfect crystal, but not any shared ones behind its elements' energies and its competing phases."]}}